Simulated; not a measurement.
{"formula": "MnAu4Zn7", "space_group": "P-1", "property": "relaxed structure and formation energy", "method": {"name": "r²SCAN", "program": "dft", "known_error": "On magnetic metals in our tests, it missed measured formation enthalpies by 0.08 eV per atom and volumes by 2% on average. Its competing phases and elements may have used any of our builds. Put on one zero, their energies agreed within 0.13 meV per atom in nine of ten, but about one magnetic run in fifty ended in another state."}, "notes": ["A learned potential took the relaxation's first steps, and DFT finished it. No distortion of lower symmetry was looked for, except any that an order of spins or orbitals brings, so the crystal may be unstable against one.", "The values with spin–orbit coupling rest on a further run, with no atom moved and the spins started along c. All the others leave it out.", "The hull is built from a list of measured and predicted phases of these elements, in the same method. Most of those were relaxed by a learned potential and then loosely by DFT, which in a few left the potential's cell as it was.", "In our tests the cohesive energies of 22 transition metals missed by 0.4 eV per atom on average, and a compound carries its elements' errors in proportion.", "The states at the Fermi level are averaged over about 0.1 eV.", "A label such as Au1 counts that element's sites, in the structure's order.", "The formation energy is relative to antiferromagnetic δ-Mn (lower in r²SCAN than its usual form), fcc Au and hcp Zn.", "Our list of phases has no other structure of this formula, so none was compared.", "r²SCAN can give a metal moments that are too large, or that the real one lacks, and can choose the wrong order."], "structure": {"cell": {"a": 5.015, "b": 5.45, "c": 6.912, "alpha": 85.43, "beta": 77.37, "gamma": 86.63}, "sites": [["Mn", "1a", 0, 0, 0], ["Au", "2i", 0.2213, 0.5293, 0.3135], ["Au", "2i", 0.2863, 0.7827, 0.6708], ["Zn", "1c", 0, 0.5, 0], ["Zn", "2i", 0.2136, 0.0215, 0.33], ["Zn", "2i", 0.2897, 0.2755, 0.6633], ["Zn", "2i", 0.4855, 0.2384, 0.0032]], "relaxed_in": "r²SCAN", "before_relaxation": {"source": "a calculated one from the Alexandria database", "space_group": "P-1", "cell": {"a": 4.975, "b": 5.567, "c": 7.021, "alpha": 87.22, "beta": 77.02, "gamma": 88.57}, "sites": [["Mn", "1a", 0, 0, 0], ["Au", "2i", 0.223, 0.5153, 0.3165], ["Au", "2i", 0.2839, 0.7855, 0.6692], ["Zn", "1c", 0, 0.5, 0], ["Zn", "2i", 0.2151, 0.0071, 0.3262], ["Zn", "2i", 0.2827, 0.2747, 0.6675], ["Zn", "2i", 0.4885, 0.239, 0.0019]]}}, "values": {"formation_energy_eV_per_atom": -0.175, "energy_above_hull_meV_per_atom": 41, "cohesive_energy_eV_per_atom": 2.44, "band_gap_eV": 0.0, "states_at_fermi_level_per_eV_per_atom": 0.27, "unenhanced_sommerfeld_coefficient_mJ_per_K2_per_mol_of_atoms": 0.63, "density_g_per_cm3": 11.76, "volume_Å3_per_atom": 15.3, "magnetic_order": "antiferromagnetic", "kind_of_order_is_decided_in_this_method": true, "net_moment_μB_per_formula_unit": 0.0, "formation_energy_with_spin_orbit_eV_per_atom": -0.185, "band_gap_with_spin_orbit_eV": 0.0, "states_at_fermi_level_with_spin_orbit_per_eV_per_atom": 0.27, "dimensions_of_bonding": 3, "is_polar": false, "nearest_neighbours_Å": {"Zn–Zn": 2.6, "Au–Zn": 2.63, "Mn–Zn": 2.72}, "neighbours": {"Mn": "10 Zn at 2.72 to 2.83 Å and 2 Au at 2.73 Å [cuboctahedron]", "Au1": "8 Zn at 2.63 to 2.81 Å and 4 Au at 2.93 to 3.12 Å", "Au2": "8 Zn at 2.67 to 2.81 Å, 1 Mn at 2.73 Å and 3 Au (1 at 2.93, 1 at 3.01 and 1 at 3.12 Å) [anticuboctahedron]", "Zn1": "4 Au (2 at 2.66 and 2 at 2.81 Å), 2 Mn at 2.72 Å and 6 Zn (2 at 2.75, 2 at 2.79 and 2 at 3.02 Å) [cuboctahedron]", "Zn2": "6 Zn at 2.60 to 3.07 Å, 5 Au at 2.67 to 2.78 Å and 1 Mn at 2.74 Å [anticuboctahedron]", "Zn3": "6 Au at 2.68 to 2.80 Å, 5 Zn at 2.73 to 3.07 Å and 1 Mn at 2.83 Å [anticuboctahedron]", "Zn4": "7 Zn at 2.60 to 3.02 Å, 3 Au (1 at 2.63, 1 at 2.73 and 1 at 2.81 Å) and 2 Mn at 2.82 and 2.83 Å [cuboctahedron]"}, "lowest_mixture_of_other_formulas": [{"formula": "AuZn3", "space_group": "Pm-3n", "share_of_atoms": 0.556, "formation_energy_eV_per_atom": -0.18, "structure_is_from": "the Materials Project"}, {"formula": "Au2Zn3", "space_group": "Cmcm", "share_of_atoms": 0.278, "formation_energy_eV_per_atom": -0.211, "structure_is_from": "Alexandria"}, {"formula": "MnAu", "space_group": "P4/mmm", "share_of_atoms": 0.167, "formation_energy_eV_per_atom": -0.345, "structure_is_from": "the Materials Project"}], "energy_above_that_mixture_meV_per_atom": 41}, "run_times": {"relaxation_and_ground_state": ["The learned potential PET-OMat, first guess at the structure, which DFT may not use (12 atoms): 11 s on 4 vCPUs (AMD EPYC).", "r²SCAN single point (12 atoms, 48 k-points, spin-polarised): 23 s on 4 vCPUs (Intel Xeon).", "r²SCAN single point, 16 runs (spin-polarised): from 17 s (12 atoms, 288 k-points, light settings) to 62 s (24 atoms, 280 k-points) on 16 vCPUs, summing to 9.3 min.", "r²SCAN relaxation, 4 runs (spin-polarised): from 48 s (12 atoms, 240 k-points, 9 steps) to 99 s (24 atoms, 280 k-points, 4 steps) on 16 vCPUs (AMD EPYC), summing to 5.0 min.", "r²SCAN single point with band energies (24 atoms, 280 k-points, bands at 343 k-points, spin-polarised): 3.8 min on 16 vCPUs (AMD EPYC).", "r²SCAN single point with density of states (24 atoms, 60 k-points, 480-point k-mesh for the density of states, spin-polarised): 84 s on 16 vCPUs (AMD EPYC).", "r²SCAN+SOC single point with density of states (24 atoms, 60 k-points, 480-point k-mesh for the density of states): 5.1 min on 16 vCPUs (AMD EPYC).", "Together these used 6.6 vCPU-hours."]}}